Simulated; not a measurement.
{"formula": "MnSn2TeO8", "space_group": "Cmmm", "property": "orbital make-up of the electronic states", "method": {"name": "r²SCAN+U (U = 1.7 eV on Mn), with Löwdin's projections of the states", "program": "our DFT code", "known_error": "In our tests on eleven compounds of Cr to Ni, VASP's U, which acts on other orbitals than our DFT code's, gave the d states 1 to 9 points more of the valence edge, in one made the lowest empty state another band's, and moved the d states' centre up by up to 0.4 eV and the anion's p down by up to 0.6 in the five where those were compared, while another choice of orbitals often changes a share by 10 to 60% of itself."}, "notes": ["Our DFT code projects the states on free atoms' orbitals, made orthogonal by Löwdin's method, and our own script averages over energy, so counts and shares are approximate.", "A shell's centre is the mean energy of the middle 80% of its filled states, over all its element's atoms, and its marks are the means around their 10% and 90% points. Its count includes its share of the bonds, so a formally empty shell has one too.", "What a shell has below the lowest energy that is counted, as in the 2s bands of N, O and F, is left out, so its count can be short.", "Energies are from the Fermi level, and states are counted down to −12 eV, or −17 for Sn 5s and Te 5s. A shell may have gaps between its marks, so its centre is a mean and needn't be a level. Weight in a distant band can pull a mark far out, and the centre too.", "The U lowers the filled states of the shell that it acts on and raises the empty ones, so these figures depend on its size.", "Densities of states are of both spins, and are converged to about 5%, except beside narrow peaks and in dips. Those at the Fermi level are averaged over about 0.1 eV, so beside a steep edge they take in its tail.", "The rest of the states lies in shells that aren't named, such as most elements' outer s, or in no orbital, as between the atoms. Most metals' empty p shells aren't projected on, so their neighbours' counts and shares take in part of that weight.", "These states are calculated without spin–orbit coupling, which would split Sn 5p and Te 5p.", "The remaining notes are on the crystal's structure and ground state.", "r²SCAN+U can choose the wrong magnetic order, or give one to a crystal that really has none."], "caution": "The crystal's structure or ground state is in some doubt; see the notes after the results.", "structure": {"cell": {"a": 6.674, "b": 6.681, "c": 6.418}, "sites": [["Mn", "2a", 0, 0, 0], ["Sn", "4l", 0, 0.5, 0.2448], ["Te", "2d", 0, 0, 0.5], ["O", "4g", 0.3073, 0, 0], ["O", "4h", 0.2972, 0, 0.5], ["O", "8n", 0, 0.1909, 0.2769]], "relaxed_in": "r²SCAN+U (U = 1.7 eV on Mn)", "starting_structure": "a calculated one from the Alexandria database"}, "values": {"filled_shells": {"Mn 3d": {"electrons_per_atom": 5.1, "centre_eV": -3.03, "lower_mark_eV": -5.6, "upper_mark_eV": -0.8}, "Sn 5s": {"electrons_per_atom": 0.6, "centre_eV": -8.77, "lower_mark_eV": -10.5, "upper_mark_eV": -5.6}, "Sn 5p": {"electrons_per_atom": 0.9, "centre_eV": -6.23, "lower_mark_eV": -8.3, "upper_mark_eV": -4.1}, "Te 5s": {"electrons_per_atom": 0.7, "centre_eV": -12.2, "lower_mark_eV": -12.9, "upper_mark_eV": -8.5}, "Te 5p": {"electrons_per_atom": 1.3, "centre_eV": -8.06, "lower_mark_eV": -9.6, "upper_mark_eV": -5.7}, "O 2p": {"electrons_per_atom": 5.0, "centre_eV": -4.79, "lower_mark_eV": -8.0, "upper_mark_eV": -2.9}}, "states_at_the_fermi_level_per_eV_per_atom": 0.098, "mean_states_per_eV_per_atom_in_ranges_from_the_fermi_level": {"−1.5 to 0 eV": 0.11, "−0.3 to 0 eV": 0.11, "0 to 0.3 eV": 0.045, "0 to 1.5 eV": 0.065}, "shares_at_the_fermi_level_percent": {"Mn 3d": 42, "O 2p": 40, "Sn 5s": 5, "Te 5s": 3, "Sn 5p": 1, "the rest": 9}, "states_at_the_fermi_level_per_eV_per_atom_of_its_element": {"Mn 3d": 0.5, "Sn 5s": 0.027, "Sn 5p": 0.004, "Te 5s": 0.04, "Te 5p": 0.002, "O 2p": 0.059}}, "ground_state": {"method": "r²SCAN+U", "program": "our DFT code", "energy_above_hull_meV_per_atom": 50, "magnetic_order": "antiferromagnetic", "kind_of_order_is_decided_in_this_method": false}, "notes_on_the_results": {"notes": ["Within 1.5 eV of the Fermi level the density of states, per eV and atom and averaged over about 0.1 eV, is highest (0.19) at the upper end of that range. Within 1.5 eV of the Fermi level it is lowest (0.027) at +0.25 eV.", "The remaining notes are on the crystal's structure and ground state.", "The magnetic order is undecided, since the lowest states are too close to rank with confidence.", "The electrons with a U may settle in several states, and this is the lowest that a search found in this cell.", "The crystal comes out as a metal with its U, which suits insulators: a U favours moments, and an order of charges or orbitals that would open a gap can be missed."]}, "run_times": {"this_property": ["Our DFT code, r²SCAN+U single point with density of states (24 atoms, 6×6×6 k-mesh, 10×10×10 k-mesh for the density of states, spin-polarised): 2.1 min on 16 vCPUs (AMD EPYC)."]}}